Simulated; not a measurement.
{"formula": "ZrAuGe2", "space_group": "P4/nmm", "property": "plasma frequency and Fermi velocity", "method": {"name": "r²SCAN", "program": "The DFT code and BoltzTraP2 26.3.1", "known_error": "In our tests on 28 metals, its plasma frequencies missed the measured ones by 13% in the median and were mostly too high, most of all in the magnets Fe and FeSn, at 1.7 and 2.6 times the measured."}, "notes": ["BoltzTraP2 interpolated the bands from 900 irreducible k-points. The sums over the Fermi surface are at 300 K, without spin–orbit coupling. The plasma frequency is Drude's, unscreened. All electrons are taken to have one mean free path λ, which isn't calculated. Correlations that make electrons heavier are left out."], "values": {"plasma_frequency_eV": 4.41, "rms_fermi_velocity_1e5_m_per_s": 5.83, "resistivity_times_mean_free_path_1e-16_ohm_m2": 15.7, "lowest_plasma_frequency_eV": 3.92, "highest_plasma_frequency_eV": 4.64, "resistivity_times_mean_free_path_along_best_axis_1e-16_ohm_m2": 14.6, "resistivity_times_mean_free_path_along_worst_axis_1e-16_ohm_m2": 18.4}, "structure": {"origin_choice": 2, "cell": {"a": 3.912, "c": 9.478}, "sites": [["Zr", "2c", 0.25, 0.25, 0.2716], ["Au", "2a", 0.75, 0.25, 0], ["Ge", "2b", 0.75, 0.25, 0.5], ["Ge", "2c", 0.25, 0.25, 0.7945]], "relaxed_in": "r²SCAN", "starting_structure": "a calculated one from the Alexandria database"}, "ground_state": {"method": "r²SCAN", "program": "dft", "energy_above_hull_meV_per_atom": 67, "magnetic_order": "none"}, "notes_on_the_results": {"notes": ["The plasma frequency is 4.64 eV in the ab plane and 3.92 along c, with a root mean square of 4.41. On their own k-mesh, these sums have 0.40 states per eV and atom at the Fermi level.", "The resistivity times λ is 14.6 × 10⁻¹⁶ Ω m² in the ab plane and 18.4 along c, with a harmonic mean of 15.7."]}, "run_times": {"this_property": ["r²SCAN single point with band energies, 2 runs (8 atoms, 294 k-points): 12 s (bands at 60 k-points) and 14 s (bands at 147 k-points) on 4 vCPUs (AMD EPYC).", "r²SCAN single point with band energies, 5 runs (8 atoms, 294 k-points): from 9 s (bands at 355 k-points) to 19 s (bands at 900 k-points) on 16 vCPUs (AMD EPYC), summing to 66 s.", "BoltzTraP2, band interpolation and Boltzmann transport, 4 runs (8 atoms, 4 bands): from 4 s (60 irreducible k-points) to 9 s (900 irreducible k-points) on 4 vCPUs (AMD EPYC), summing to 23 s.", "Together these used 21 vCPU-minutes."]}}